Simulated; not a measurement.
{"formula": "Ba2YAlSe5", "space_group": "P-1", "property": "point defect", "of": {"defect": "Ba vacancy", "site": ["Ba", "2i", 0.1308, 0.4759, 0.2893]}, "method": {"name": "HSE06 supercell at one k-point, with the atoms held where r²SCAN+rVV10 left them after a search in PBEsol, and corrected for its size", "program": "VASP 6.6.1, with our DFT code for the band gap and the permittivities, and pydefect 0.10.1 for the correction", "known_error": "This sort of defect wasn't checked systematically, but donors' levels deeper than 0.1 eV were 0.3 eV from measured ones on average, and anion vacancies' 0.5 eV; it binds localised holes less deeply than our study in r²SCAN, by up to 2 eV in the widest gaps."}, "notes": ["Charges from +4 to −2 were calculated, in a supercell of 54 atoms whose images lie 10.6 Å apart. There, at one mean-value k-point, away from Γ, VASP relaxed 69 defect structures with PBEsol, and then, with r²SCAN+rVV10, the best at each charge that the defect held. A relaxation stops, often at its first step in the second functional, once it is predicted to gain under 4 meV more in the first or 8 meV in the second, and that gain is counted. One that runs out of steps may have up to 50 meV left. The size correction (after Kumagai and Oba) uses a static permittivity of 11.5 to 12.5 by axis. Of two sites it is on the one that is lowest at a charge of −2, by 0.04 eV in PBEsol. Its other charges were started only there, and on another site its levels may differ.", "Only the nearest neighbours are listed, so longer bonds may be left out.", "The remaining notes are on the crystal's structure and ground state.", "The gap in r²SCAN+rVV10 is typically 20 to 30% too narrow, by our tests."], "caution": "Some of these results are doubtful; see the notes after them.", "structure": {"cell": {"a": 7.293, "b": 8.683, "c": 9.424, "alpha": 103.57, "beta": 102.9, "gamma": 107.46}, "sites": [["Ba", "2i", 0.1308, 0.4759, 0.2893], ["Ba", "2i", 0.1627, 0.991, 0.2951], ["Y", "2i", 0.4977, 0.2295, 0.998], ["Al", "2i", 0.3044, 0.3717, 0.6899], ["Se", "2i", 0.008, 0.7582, 0.5057], ["Se", "2i", 0.2037, 0.9108, 0.9453], ["Se", "2i", 0.2117, 0.4076, 0.9252], ["Se", "2i", 0.4815, 0.6499, 0.6876], ["Se", "2i", 0.488, 0.1866, 0.6852]], "relaxed_in": "r²SCAN+rVV10", "starting_structure": "a guess, made by putting other elements into another crystal's structure, and relaxing or resizing it with learned potentials"}, "values": {"host_band_gap_eV": 2.53, "stable_charges": null, "transition_levels": [{"charges": "+2/0", "above_valence_band_eV": null, "below_conduction_band_eV": null}, {"charges": "0/-2", "above_valence_band_eV": null, "below_conduction_band_eV": null}]}, "ground_state": {"method": "r²SCAN+rVV10", "program": "our DFT code", "energy_above_hull_meV_per_atom": 0, "magnetic_order": "none"}, "notes_on_the_results": {"notes": ["VASP then ran HSE06 on seven of the defect's structures and on the perfect cell, with the atoms held. Those are the states that were stable in r²SCAN or might become so, and the hybrid hasn't tested any other charge. The valence-band top is the perfect cell's highest level, moved by r²SCAN's step from its k-point to the true top, and the gap of 2.5 eV is HSE06's by our DFT code.", "As the Fermi level rises through the gap, the defect's charge seems to go from +2 to 0, then −2. (+2/0) isn't settled: at a charge of +1, its electron might trap itself in so polar a crystal, and no distortion that would trap it was calculated. Whatever that state's energy, the charges +2 and 0 cross 0.42 eV above the valence-band top and 2.11 eV below the conduction-band bottom. The charge of 0 may not be stable at all, since the state at a charge of +1 may lie lower. (0/−2) isn't settled: at a charge of −1, the study in r²SCAN, with self-interaction taken out, traps its hole, and the hybrid binds it less than that study does, and by under 0.6 eV if at all, on a structure from that study. Whatever that state's energy, the charges 0 and −2 cross 0.69 eV above the valence-band top and 1.84 eV below the conduction-band bottom. The charge of 0 may not be stable at all, since the state at a charge of −1 may lie lower.", "Counting from the valence-band top, the study from r²SCAN+rVV10's energies, in the same gap, has (+3/+2) at 0.10 eV; (+2/−1) unsettled at 0.34 eV; (−1/−2) at 0.84 eV. That study's energy at a charge of −1 isn't plain r²SCAN's, whose self-interaction tends to spread a carrier. The trapped hole's energy is taken from its orbital, as calculated in the same structure without that carrier.", "At a charge of −2, its 8 nearest Se (at first 3.22 to 3.69 Å away) move by up to 0.2 Å outwards, and its 2 nearest Al (at first 3.81 to 3.87 Å away) move by under 0.05 Å on average. At a charge of 0, one Se atom nearby moves 2.3 Å towards the site, and then has 1 Se at 2.42 Å and 1 Al at 2.48 Å. At a charge of +2, one Se atom nearby moves 2.7 Å, into the empty site, and then has 2 Se at 2.40 to 2.47 Å.", "With self-interaction taken out, the study in r²SCAN traps a hole 0.84 eV from the valence-band top, at a charge of −1. Methods can differ by half an eV or more on such a carrier, even on one structure.", "At a charge of +2 at least one starting structure didn't settle, or rearranged the whole cell, and is left out. At a charge of 0 or above, the vacancy's holes can bond the anions around it in many ways. So further starting structures brought those anions together, or moved one towards the empty site. The most promising new structures, if any, were also relaxed in r²SCAN+rVV10, and count where it finds them clearly lower. A still lower one isn't ruled out.", "These further numbers aren't settled. A state at a charge of −1 isn't counted, since a carrier is bound less than in r²SCAN with its self-interaction taken out. If it is counted, then by HSE06's own states, at +4, +3, +2, 0, −1 and −2, the metastable (−1/−2) lies 0.44 eV above the valence-band top. At a charge of −1 another structure lies 0.05 eV lower, but there a carrier has a wide orbital, which in so small a cell gains too much by exchange with itself.", "HSE06 often makes so wide a gap too narrow, by a few tenths of an eV or, in the widest, by over 2 eV, so levels may lie further from one edge or both than is given, and one just inside the true gap may be missed."]}, "run_times": {"this_property": ["Our DFT code, r²SCAN single point (18 atoms, 24 k-points): 19 s on 4 vCPUs (AMD EPYC).", "Our DFT code, r²SCAN single point (18 atoms, 80 k-points): 17 s on 16 vCPUs (AMD EPYC).", "Our DFT code, r²SCAN single point with band energies, 3 runs (18 atoms, 24 k-points): from 10 s (bands at 14 k-points) to 22 s (bands at 93 k-points) on 16 vCPUs (AMD EPYC), summing to 44 s.", "Our DFT code, HSE06 single point with band energies (18 atoms, 24 k-points, bands at 1 k-point): 3.9 min on 32 vCPUs (Intel Xeon).", "Our DFT code, r²SCAN single point with band energies (18 atoms, 36 k-points, bands at 4 k-points): 8 s on 16 vCPUs (AMD EPYC).", "Our DFT code, r²SCAN DFPT Γ-point phonons, permittivity and Born charges with their ground state (18 atoms, 36 k-points, further k-points of its own for the field's response): 94 s on 16 vCPUs (AMD EPYC).", "pydefect, finite-size charge corrections, 65 runs: 1 to 5 s each on 4 vCPUs, summing to 2.9 min.", "Its runs, timed or not, include those on the perfect crystal, and the semilocal search for the defect's structures."]}}